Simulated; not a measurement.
{"formula": "ZnGeP2", "space_group": "I-42d", "property": "the elastic constants, and the bulk, shear and Young's moduli", "method": {"name": "small strains, starting from the crystal as relaxed in BEEF-vdW", "program": "VASP 6.6.1", "run_in": "BEEF-vdW", "as_run": ["VASP strained the relaxed crystal, in BEEF-vdW."], "in_general": "The cell is strained slightly along each independent direction, its atoms are relaxed, and the elastic constants are read from the stresses, in the ground state's own method and magnetic order. The moduli are Hill's means for a dense polycrystal at 0 K. They say how a perfect crystal gives at first, and nothing of when it yields or breaks. Our DFT code, VASP or ABINIT gives the forces and stresses, and our own scripts fit the constants to them. Outside our DFT code they also relax the atoms, and they correct VASP's stress for its cutoff."}, "notes": ["VASP strained the relaxed crystal, in BEEF-vdW."], "values": {"bulk_modulus_in_GPa": 71, "shear_modulus_in_GPa": 48, "Young's_modulus_in_GPa": 118}, "structure": {"cell": {"a": 5.524, "c": 10.874}, "sites": [["Zn", "4a", 0, 0, 0], ["Ge", "4b", 0, 0, 0.5], ["P", "8d", 0.2548, 0.25, 0.125]], "relaxed_in": "BEEF-vdW", "starting_structure": "a measured one from the Crystallography Open Database"}, "notes_on_the_results": {"notes": ["Elastic constants in GPa (atoms relaxed under strains of about 1%, x along a and y in the plane of a and b): C₁₁ = 116, C₁₂ = 47.5, C₁₃ = 49.9, C₃₃ = 116, C₄₄ = 62.1, C₆₆ = 61.2.", "A polycrystal, by Hill's mean: bulk modulus 71.4 GPa, shear modulus 48.3 GPa, Young's modulus 118 GPa, Poisson's ratio 0.22."]}, "run_times": {"this_calculation": ["The learned potential PET-OMat, finite-difference Hessian to precondition DFT's relaxation, 4 runs (8 atoms): 10 s each on 4 vCPUs (AMD EPYC), summing to 40 s.", "VASP, BEEF-vdW relaxation in a fixed cell for the elastic constants, 4 runs (8 atoms, 147 k-points): from 1.8 min (2 steps) to 2.4 min (3 steps) on 16 vCPUs, summing to 8.4 min.", "Together these used 2.3 vCPU-hours."]}}